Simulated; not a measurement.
{"formula": "SbSe2", "space_group": "C2/m", "property": "large polarons", "method": {"name": "r²SCAN+rVV10, by Fröhlich's model and Feynman's solution of it, from the band masses, the Born charges and the vibrations at Γ, with the response to a field in r²SCAN", "program": "dft", "known_error": "In our tests on six simple semiconductors and halides, the electrons' coupling lay within 20% of the value that follows from measurements in five (listed by Devreese, arXiv:cond-mat/0004497) and was half of it in CuCl (whose measured phonon we took from memory), and holes, edges of d or f bands and compounds of Pb, Bi or Po weren't tested."}, "notes": ["Spin–orbit coupling is left out. Where an edge is made of the levels of Sb or Se, other than s levels, it can change that carrier's mass severalfold, and the other values change with the mass.", "Masses are in electron masses, at the polar phonons' energy from each band edge, and α is the Fröhlich coupling. The model leaves out short-range forces, which can trap a carrier whatever its α.", "Here k is in the reciprocal vectors of the cell that is given.", "The remaining notes are on the crystal's structure and ground state.", "Without spin–orbit coupling, a narrow gap in r²SCAN+rVV10 of a compound of Sb, Te, Hg or Tl can be too wide as well as too narrow."], "caution": "Some of these results are doubtful; see the notes after them.", "values": {"electron_frohlich_coupling": null, "electron_polaron_binding_meV": null, "electron_polaron_mass_m_e": null, "hole_frohlich_coupling": 0.954, "hole_polaron_binding_meV": 14, "hole_polaron_mass_m_e": 0.31, "mean_longitudinal_polar_phonon_meV": 15}, "structure": {"cell": {"a": 16.319, "b": 4.06, "c": 12.188, "beta": 125.35}, "sites": [["Sb", "4i", 0.1191, 0, 0.4163], ["Sb", "4i", 0.1879, 0, 0.076], ["Se", "4i", 0.1635, 0, 0.8455], ["Se", "4i", 0.2913, 0, 0.6509], ["Se", "4i", 0.4119, 0, 0.4441], ["Se", "4i", 0.4672, 0, 0.0652]], "relaxed_in": "r²SCAN+rVV10", "starting_structure": "a calculated one from the Alexandria database"}, "ground_state": {"method": "r²SCAN+rVV10", "program": "dft", "energy_above_hull_meV_per_atom": 0, "magnetic_order": "none"}, "notes_on_the_results": {"notes": ["ε∞ is 14.31 and ε₀ is 122, and 1/ε∞ − 1/ε₀, as a mean over directions, is 0.0541. The longitudinal polar modes that screen most lie between 7 and 23 meV. One mean stands for them only roughly.", "Electrons, at a point near k = (0.58, 0, −0.21): the conductivity mass is 0.28, and α uses ⟨√m⟩² = 0.30. Summed over the polar modes, α is 0.94, and with a mean phonon of 14 meV the length √(ħ/2mω) is 29.6 Å. The polaron is bound by 13.7 meV, and its mass is 0.33. With the band's anisotropy, the coupling is taken to add to the polaron's mass as α = 1.05 would in a round band. By direction and band, the masses run from about 0.18 to 0.76 or more, so one mass stands for them only roughly. None of these numbers for the electrons counts as a value, since in r²SCAN+rVV10 another valley at a point near k = (0.8, 0.23, −0.48), or a flat stretch of the band, lies within 0.05 eV of their edge, and the model leaves that out.", "Holes, at a point near k = (1, 0.25, −0.47): the conductivity mass is 0.25, and α uses ⟨√m⟩² = 0.30. Summed over the polar modes, α is 0.95, and with a mean phonon of 14 meV the length √(ħ/2mω) is 30.0 Å. The polaron is bound by 13.6 meV, and its mass is 0.31. With the band's anisotropy, the coupling is taken to add to the polaron's mass as α = 1.19 would in a round band. By direction and band, the masses run from about 0.14 to 1.4 or more, so one mass stands for them only roughly.", "With so narrow a calculated gap, ε∞ and a light band's mass can be far off, and the polarons' values with them.", "The remaining notes are on the crystal's structure and ground state.", "Learned potentials relaxed some other structures of this formula and put them higher, and DFT didn't calculate them, so one may still be lower."]}, "run_times": {"this_property": ["r²SCAN+rVV10 finite-difference Γ-point phonons with their ground state, 2 runs (12 atoms): 2.9 min (81 k-points) and 8.0 min (300 k-points) on 16 vCPUs (AMD EPYC).", "r²SCAN DFPT permittivity and Born charges with their ground state (12 atoms, 81 k-points, 375-point k-mesh for the density and further k-points of its own for the field's response): 11 s on one H100 GPU.", "r²SCAN+rVV10 single point with band energies, 2 runs (12 atoms, 36 k-points): 17 s (bands at 197 k-points) and 23 s (bands at 393 k-points) on 16 vCPUs (AMD EPYC).", "r²SCAN+rVV10 single point with band energies, 5 runs (12 atoms, 36 k-points): from 9 s (bands at 1 k-point) to 13 s (bands at 15 k-points) on 4 vCPUs (AMD EPYC), summing to 56 s.", "Together these used 3.2 vCPU-hours and 11 s of an H100."]}}